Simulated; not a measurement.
{"formula": "Y2ScB6", "space_group": "Pbam", "property": "relaxed structure and formation energy", "method": {"name": "r²SCAN", "program": "dft", "known_error": "On alloys and other crystals with few anions or none in our tests, it missed measured formation enthalpies by 0.05 eV per atom and volumes by 1.5% on average. Its competing phases and elements may have used any of our builds. Put on one zero, their energies agreed within 0.13 meV per atom in nine of ten, but about one magnetic run in fifty ended in another state."}, "notes": ["A learned potential took the relaxation's first steps, and DFT finished it. No distortion of lower symmetry was looked for, except any that an order of spins or orbitals brings, so the crystal may be unstable against one.", "The hull is built from a list of measured and predicted phases of these elements, in the same method. Most of those were relaxed by a learned potential and then loosely by DFT, which in a few left the potential's cell as it was.", "In our tests the cohesive energies of 22 transition metals missed by 0.4 eV per atom on average, and a compound carries its elements' errors in proportion.", "The states at the Fermi level are averaged over about 0.1 eV.", "A label such as Y1 counts that element's sites, in the structure's order.", "Our list of phases has no other structure of this formula, so none was compared."], "structure": {"cell": {"a": 9.4, "b": 11.741, "c": 3.789}, "sites": [["Y", "4g", 0.0583, 0.1261, 0], ["Y", "4g", 0.183, 0.4117, 0], ["Sc", "4g", 0.1368, 0.6773, 0], ["B", "4h", 0.0241, 0.2888, 0.5], ["B", "4h", 0.0492, 0.5632, 0.5], ["B", "4h", 0.1045, 0.9694, 0.5], ["B", "4h", 0.1301, 0.8168, 0.5], ["B", "4h", 0.2066, 0.2377, 0.5], ["B", "4h", 0.2493, 0.0772, 0.5]], "relaxed_in": "r²SCAN", "before_relaxation": {"source": "a calculated one from the Open Quantum Materials Database", "space_group": "Pbam", "cell": {"a": 9.382, "b": 11.724, "c": 3.787}, "sites": [["Y", "4g", 0.0578, 0.1261, 0], ["Y", "4g", 0.1827, 0.4118, 0], ["Sc", "4g", 0.1368, 0.6774, 0], ["B", "4h", 0.0245, 0.2891, 0.5], ["B", "4h", 0.0493, 0.5633, 0.5], ["B", "4h", 0.1052, 0.9696, 0.5], ["B", "4h", 0.1307, 0.8172, 0.5], ["B", "4h", 0.2062, 0.2379, 0.5], ["B", "4h", 0.2492, 0.077, 0.5]]}}, "values": {"formation_energy_eV_per_atom": -0.628, "energy_above_hull_meV_per_atom": 93, "cohesive_energy_eV_per_atom": 6.12, "band_gap_eV": 0.0, "states_at_fermi_level_per_eV_per_atom": 0.35, "unenhanced_sommerfeld_coefficient_mJ_per_K2_per_mol_of_atoms": 0.83, "density_g_per_cm3": 4.57, "volume_Å3_per_atom": 11.62, "magnetic_order": "none", "dimensions_of_bonding": 3, "is_polar": false, "nearest_neighbours_Å": {"B–B": 1.75, "Sc–B": 2.46, "Y–B": 2.67}, "neighbours": {"Y1": "12 B at 2.67 to 2.71 Å, 2 Sc at 2.93 and 2.95 Å and 4 Y at 3.16 to 3.56 Å", "Y2": "14 B at 2.79 to 2.91 Å, 3 Sc (1 at 3.15, 1 at 3.18 and 1 at 3.23 Å) and 3 Y (1 at 3.50, 1 at 3.55 and 1 at 3.56 Å)", "Sc": "10 B at 2.46 to 2.51 Å and 5 Y at 2.93 to 3.23 Å", "B1, B2 and B5": "3 B at 1.75 to 1.93 Å, 2 Sc at 2.46 to 2.50 Å and 4 Y at 2.69 to 2.91 Å", "B3": "3 B (1 at 1.81, 1 at 1.86 and 1 at 2.09 Å, the nearest two 125° apart) and 6 Y (4 at 2.68 and 2 at 2.84 Å)", "B4": "3 B (1 at 1.79, 1 at 1.81 and 1 at 1.91 Å), 2 Sc at 2.51 Å and 4 Y (2 at 2.68 and 2 at 2.81 Å)", "B6": "3 B (1 at 1.86, 1 at 1.90 and 1 at 1.93 Å), 2 Sc at 2.47 Å and 4 Y (2 at 2.67 and 2 at 2.79 Å)"}, "shortest_distances_of_other_pairs_Å": {"Sc–Sc": 3.79}, "lowest_mixture_of_other_formulas": [{"formula": "YB2", "space_group": "P6/mmm", "share_of_atoms": 0.667, "formation_energy_eV_per_atom": -0.629, "structure_is_from": "the Materials Project"}, {"formula": "ScB2", "space_group": "P6/mmm", "share_of_atoms": 0.333, "formation_energy_eV_per_atom": -0.903, "structure_is_from": "the Materials Project"}], "energy_above_that_mixture_meV_per_atom": 93}, "notes_on_the_results": {"notes": ["The formation energy is relative to hcp Y (ferromagnetic in r²SCAN, unlike the real metal; the moments lower that metal by about 40 meV per Y atom), hcp Sc (ferromagnetic in r²SCAN, unlike the real metal; the moments lower that metal by about 40 meV per Sc atom) and α-rhombohedral B.", "No lower state came from starting with parallel or opposed spins. The first, coarse run had moments, which died in the relaxation."]}, "run_times": {"relaxation_and_ground_state": ["The learned potential PET-MAD, first guess at the structure, which DFT may not use (36 atoms): 9 s on 4 vCPUs (AMD EPYC).", "r²SCAN single point (36 atoms, 20 k-points, spin-polarised): 45 s on 4 vCPUs (Intel Xeon).", "r²SCAN single point, 11 runs: from 9 s (36 atoms, 108 k-points, light settings) to 1.8 min (72 atoms, 54 k-points, spin-polarised, light settings) on 16 vCPUs, summing to 5.8 min.", "r²SCAN relaxation, 2 runs (36 atoms, 96 k-points, spin-polarised, 6 steps): 54 s to 1.7 min each on 16 vCPUs (Intel Xeon).", "r²SCAN single point with band energies (36 atoms, 126 k-points, bands at 117 k-points): 42 s on 16 vCPUs (Intel Xeon).", "Together these used 2.5 vCPU-hours."]}}